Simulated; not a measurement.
{"formula": "Cu(SO2)2(PF6)2", "space_group": "Fdd2", "property": "relaxed structure and formation energy", "method": {"name": "r²SCAN", "program": "dft", "known_error": "On oxides and halides in our tests, it missed measured formation enthalpies by 0.07 eV per atom and volumes by 1% on average. Its competing phases and elements may have used any of our builds. Put on one zero, their energies agreed within 0.13 meV per atom in nine of ten, but about one magnetic run in fifty ended in another state."}, "notes": ["The hull is built from a list of measured and predicted phases of these elements, in the same method. Most of those were relaxed by a learned potential and then loosely by DFT, which in a few left the potential's cell as it was.", "In our tests the cohesive energies of 22 transition metals missed by 0.4 eV per atom on average, and a compound carries its elements' errors in proportion.", "A label such as O1 counts that element's sites, in the structure's order.", "Our list of phases has no other structure of this formula, so none was compared.", "r²SCAN binds monovalent Cu in oxides too weakly against divalent Cu and the metal, by about 0.1 eV for each Cu atom in our test against measurement. So it makes Cu₂O unstable against CuO and Cu, though the real one is stable.", "r²SCAN can choose the wrong magnetic order, or give one to a crystal that really has none."], "caution": "Some of these results are doubtful; see the notes after them.", "values": {"formation_energy_eV_per_atom": -2.152, "energy_above_hull_meV_per_atom": 34, "cohesive_energy_eV_per_atom": 3.98, "band_gap_eV": 1.49, "gap_is_direct": true, "least_direct_gap_eV": 1.49, "density_g_per_cm3": 2.84, "volume_Å3_per_atom": 13.4, "magnetic_order": "ferromagnetic", "kind_of_order_is_decided_in_this_method": false, "net_moment_μB_per_formula_unit": 1.0, "dimensions_of_bonding": 3, "is_polar": true, "nearest_neighbours_Å": {"S–O": 1.43, "P–F": 1.58, "Cu–F": 1.93}, "neighbours": {"Cu": "4 F (2 at 1.93 and 2 at 2.31 Å) and 2 O at 1.95 Å [CuF₄O₂ octahedron, uneven bonds, angles 83 to 98°]", "P": "6 F at 1.58 to 1.73 Å", "S": "2 O at 1.43 and 1.47 Å (117° apart)", "O1": "1 S at 1.43 Å", "O2": "1 S at 1.47 Å and 1 Cu at 1.95 Å (S–O–Cu 146°)", "F1, F2, F3 and F5": "1 P at 1.58 to 1.60 Å", "F4": "1 P at 1.73 Å and 1 Cu at 1.93 Å (P–F–Cu 153°)", "F6": "1 P at 1.63 Å and 1 Cu at 2.31 Å (P–F–Cu 147°)"}, "lowest_mixture_of_other_formulas": [{"formula": "PF5", "space_group": "P6_3/mmc", "share_of_atoms": 0.571, "formation_energy_eV_per_atom": -2.794, "structure_is_from": "the Materials Project"}, {"formula": "CuS2O6F2", "space_group": "P-1", "share_of_atoms": 0.349, "formation_energy_eV_per_atom": -1.439, "structure_is_from": "Alexandria"}, {"formula": "CuF2", "space_group": "P2_1/c", "share_of_atoms": 0.048, "formation_energy_eV_per_atom": -1.833, "structure_is_from": "the Materials Project"}, {"formula": "S", "share_of_atoms": 0.032}], "energy_above_that_mixture_meV_per_atom": 34}, "structure": {"cell": {"a": 14.464, "b": 17.765, "c": 8.763}, "sites": [["Cu", "8a", 0, 0, -0.0395], ["P", "16b", 0.0979, 0.1959, 0.9108], ["S", "16b", 0.0979, 0.1608, 0.4186], ["O", "16b", 0.0682, 0.1086, 0.3052], ["O", "16b", 0.0811, 0.4653, 0.6235], ["F", "16b", 0.0187, 0.2078, 0.0366], ["F", "16b", 0.0246, 0.1918, 0.7772], ["F", "16b", 0.0676, 0.4326, 0.0489], ["F", "16b", 0.0731, 0.4481, 0.3085], ["F", "16b", 0.1089, 0.2853, 0.8951], ["F", "16b", 0.0921, 0.1055, 0.9416]], "relaxed_in": "r²SCAN", "before_relaxation": {"source": "a calculated one from the Open Quantum Materials Database", "space_group": "Fdd2", "cell": {"a": 13.873, "b": 16.976, "c": 8.019}, "sites": [["Cu", "8a", 0, 0, 0], ["P", "16b", 0.0919, 0.1953, 0.9118], ["S", "16b", 0.088, 0.1514, 0.4395], ["O", "16b", 0.0701, 0.1013, 0.3], ["O", "16b", 0.088, 0.4628, 0.6679], ["F", "16b", 0.0066, 0.2023, 0.0472], ["F", "16b", 0.016, 0.1875, 0.7637], ["F", "16b", 0.0689, 0.44, 0.0346], ["F", "16b", 0.0779, 0.4514, 0.3183], ["F", "16b", 0.093, 0.2915, 0.8941], ["F", "16b", 0.0943, 0.1003, 0.9388]]}}, "notes_on_the_results": {"notes": ["DFT reaches this structure both by itself and after a learned potential has taken the relaxation's first steps. No distortion of lower symmetry was looked for, except any that an order of spins or orbitals brings, so the crystal may be unstable against one.", "The crystal's relaxation moved far from the starting structure.", "Through its 2 O and 4 F, Cu shares corners with 4 P. Through its 6 F, P shares corners with 2 Cu. That count leaves out S.", "The formation energy is relative to fcc Cu, black P (measured enthalpies usually start from red P or else from white P, which lies higher), orthorhombic S₈, O₂ molecules and F₂ molecules.", "The magnetic order is undecided, since the lowest states are too close to rank with confidence.", "The band gap is direct, at Γ. Both edges of the gap belong to the minority spin. The conduction bands are as low at the zone-boundary point k = (1, 1, 0), to within 0.01 eV. Here k is in the reciprocal axes of the conventional cell.", "Without a U, the gap in r²SCAN of a compound with moments on an open d shell can be several times too narrow."]}, "run_times": {"relaxation_and_ground_state": ["The learned potential PET-MAD, first guess at the structure, which DFT may not use (42 atoms): 22 s on 4 vCPUs (AMD EPYC).", "r²SCAN single point, 15 runs (spin-polarised): from 14 s (42 atoms, 16 k-points, light settings) to 2.6 min (84 atoms, 64 k-points) on 16 vCPUs (AMD EPYC), summing to 9.7 min.", "r²SCAN single point (42 atoms, 16 k-points, light settings): 18 s on 4 vCPUs (AMD EPYC).", "r²SCAN relaxation, 3 runs (42 atoms, 16 k-points, spin-polarised): from 18 s (2 steps) to 43 s (8 steps) on 16 vCPUs (AMD EPYC), summing to 1.7 min.", "r²SCAN single point with band energies, 2 runs (42 atoms, 128 k-points, spin-polarised): 68 s (bands at 14 k-points) and 1.8 min (bands at 51 k-points) on 16 vCPUs (AMD EPYC).", "Together these used 3.9 vCPU-hours."]}}